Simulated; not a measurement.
{"formula": "CdCON2H4Cl2", "space_group": "P-1", "property": "point defect", "of": {"defect": "interstitial Cl"}, "method": {"name": "r²SCAN+rVV10 supercell at one k-point, searched from several starting structures in PBEsol, relaxed in VASP, given its energies by single points in our DFT code, corrected for its size, and set against HSE06's band edges", "program": "VASP 6.6.1 for the supercells' structures, with our DFT code for their energies, our DFT code for the band edges and the permittivity, and pydefect 0.10.1 for the correction", "known_error": "This sort of defect wasn't checked systematically, but donors' levels deeper than 0.1 eV were 0.4 eV from measured ones on average, and anion vacancies' 0.6 eV; formation energies were 0.5 eV off for Schottky and Frenkel pairs, nearly all in halides, and a like calculation of neutral oxygen vacancies was 0.8 eV off. All those tests but the oxygen vacancies' had VASP's energies for the supercells, and not our DFT code's. The cells weren't relaxed again in our DFT code, which would usually change the energies only slightly. A capture's relaxation and emission peak are more sensitive to that."}, "notes": ["Charges from +1 to −1 were calculated, in a supercell of 88 atoms whose images lie 10.4 Å apart. There, at one mean-value k-point, away from Γ, VASP relaxed twelve defect structures with PBEsol, and then, with r²SCAN+rVV10, the best at each charge that the defect held. A relaxation stops, often at its first step in the second functional, once it is predicted to gain under 4 meV more in the first or 8 meV in the second, and that gain is counted. One that runs out of steps may have up to 50 meV left. The size correction (after Kumagai and Oba) uses a static permittivity of 4.6 to 6.9 by axis.", "The remaining notes are on the crystal's structure and ground state.", "The gap in r²SCAN+rVV10 is typically 20 to 30% too narrow, by our tests."], "structure": {"cell": {"a": 3.739, "b": 8.072, "c": 9.648, "alpha": 76.63, "beta": 85.81, "gamma": 83.45}, "sites": [["Cd", "2i", 0.2633, 0.3823, 0.1828], ["C", "2i", 0.3221, 0.9713, 0.3135], ["O", "2i", 0.2145, 0.1228, 0.3245], ["N", "2i", 0.2288, 0.8386, 0.4151], ["N", "2i", 0.4802, 0.0613, 0.8011], ["H", "2i", 0.0828, 0.8579, 0.5041], ["H", "2i", 0.3343, 0.7182, 0.4134], ["H", "2i", 0.3727, 0.182, 0.801], ["H", "2i", 0.3698, 0.964, 0.8697], ["Cl", "2i", 0.19, 0.695, 0.9894], ["Cl", "2i", 0.2933, 0.5015, 0.6816]], "relaxed_in": "r²SCAN+rVV10", "starting_structure": "a measured one from the Crystallography Open Database"}, "values": {"host_band_gap_eV": 5.25, "stable_charges": [1, -1], "transition_levels": [{"charges": "+1/-1", "above_valence_band_eV": 1.76, "below_conduction_band_eV": 3.5}], "formation_energy_with_fermi_level_at_valence_band_top_eV": {"+1": 1.22, "0": 3.11, "-1": 4.74}, "formation_energy_with_fermi_level_in_mid_gap_eV": 2.11, "growth_for_these_energies": {"chemical_potentials_from_elements_at_0_K_eV": {"Cl": -1.72}, "in_equilibrium_with": ["the phases into which the crystal would decompose, in its place", "solid NH₄Cl from the Materials Project", "solid Cd(NH₃)₂Cl₂ from the Materials Project", "solid NH₄CdCl₃ from the Materials Project"]}, "capture_of_a_carrier": {"charge_before": 0, "captures": "electron", "zero_phonon_line_eV": 3.63, "relaxation_energy_eV": 2.17, "mean_phonon_energy_meV": null, "huang_rhys_factor": null, "classical_barrier_to_nonradiative_capture_eV": null, "emission_peak_if_radiative_eV": 1.46, "emission_width_at_300_K_eV": 0.95}}, "ground_state": {"method": "r²SCAN+rVV10", "program": "our DFT code", "energy_above_hull_meV_per_atom": 11, "magnetic_order": "none"}, "notes_on_the_results": {"notes": ["Aligned by the mean electrostatic potential, HSE06's valence-band top lies 0.66 eV below r²SCAN+rVV10's, and its conduction-band bottom 0.32 eV above r²SCAN+rVV10's, whose gap is 4.28 eV with the supercell's settings. Unless it is said below, a deep level stays put while those edges move, so its depth changes by that edge's shift.", "The formation energies and levels are from single points in our DFT code with r²SCAN+rVV10, at the same k-point, on the structures that VASP relaxed: the perfect cell's and the defect's at charges of +1, 0 and −1. The elements' energies are our DFT code's too, as the chemical potentials are. The structures, the spins, the orbitals that decide which states count and the relaxation that follows a capture are VASP's. So are r²SCAN's own gap and band edges above, and the energy by which the perfect crystal traps a carrier, which therefore compares only roughly with the energies here.", "The level (+1/−1) takes more than one electron at once (negative U), and there the charge 0 lies 0.13 eV higher.", "At a charge of −1, it has 4 H at 2.49 to 3.35 Å, 2 Cd at 2.50 to 2.67 Å, 2 O at 2.92 to 2.96 Å and 3 C at 2.94 to 3.40 Å, and 2 O atoms have moved 1.0 to 1.2 Å away from it. At a charge of +1, it has 1 N at 1.78 Å, and one H atom has moved 1.5 Å away from it.", "By these energies the crystal can't form from Cl₂, H₂, N₂ and O₂ at 1000 K and 1 bar (−1.20 eV for Cl, −0.71 eV for H, −1.03 eV for N and −1.10 eV for O), so, of the growths that its competing phases allow, the one that needs the least of those gases is taken, whether or not it is the best. These energies put the crystal 8 meV per atom above its competing phases of other formulas, which is within the functional's error, so it is taken as level with them, which narrows the chemical potentials' range or fixes them. From its element at 0 K, whatever else that would form, it costs 1.72 eV less.", "At a charge of 0 the defect can capture an electron from the conduction-band bottom, which frees 3.63 eV. The atoms then rearrange, by 26.2 amu^½ Å in mass-weighted distance, and give 2.17 eV to phonons, so the emission peaks at 1.46 eV. Of that relaxation, 0.33 eV is the correction for the cell's size, mostly for the ions' polarisation beyond it. The motion and its forces are only those within the cell. An atom moves by 1.5 Å or more, so that distance is too long if a like site lies nearer. By the forces that set off that motion, the phonons' mean energy is 64 meV, and so the Huang–Rhys factor is 34. That makes the band 0.87 eV wide at half its height in the cold, and 0.95 eV at 300 K. The two states' parabolas cross 0.25 eV up, which is the classical barrier to capture without light. Any error in HSE06's gap passes into these energies. This capture is at the level (0/−1), 1.63 eV above the valence-band top and 3.63 eV below the conduction-band bottom. That isn't among the levels above, since the state at a charge of 0 misses being stable by 0.13 eV where it comes nearest. In that state, with one unpaired electron and 59% of the atoms' spin on one Cl, it has 4 H at 2.20 to 2.83 Å, 1 N at 2.42 Å and 1 C at 2.85 Å, and one H atom has moved 1.7 Å away from it. One pair of parabolas doesn't describe so long a move, so the phonons' energy, the Huang–Rhys factor and the barrier can't be trusted. The electron is taken from its band's edge, though by this method it first traps itself in this crystal, by 0.65 eV, which would lower the zero-phonon line by as much. In our tests in GaN, this method's emission peaks were 0.15 to 0.9 eV too low.", "With the Fermi level less than 0.51 eV below the conduction-band bottom its energy is below zero, so it would form until it had pushed the Fermi level back. The supercell's shape and volume were held, and the strain around this Cl reaches its images, so the formation energies may be too high or too low.", "Each charge's spin was chosen at a k-point that splits degenerate levels, and in PBEsol unless another came close there, so a higher one may be the true one. Only its likeliest places were calculated, so a lower one may have been missed. Only the nearest neighbours are listed, so longer bonds may be left out. HSE06 often makes so wide a gap too narrow, by a few tenths of an eV or, in the widest, by over 2 eV, so levels may lie further from one edge or both than is given, and one just inside the true gap may be missed. The edges' error also passes into the formation energies of charged states, and of those with a shallow or localised carrier."]}, "run_times": {"this_property": ["Our DFT code, r²SCAN single point (22 atoms, 36 k-points): 17 s on 4 vCPUs (AMD EPYC).", "Our DFT code, r²SCAN single point (22 atoms, 144 k-points): 12 s on 16 vCPUs (AMD EPYC).", "Our DFT code, r²SCAN single point with band energies, 2 runs (22 atoms, 36 k-points): 7 s (bands at 29 k-points) and 14 s (bands at 131 k-points) on 16 vCPUs (AMD EPYC).", "Our DFT code, HSE06 single point with band energies (22 atoms, 20 k-points, bands at 2 k-points): 46 s on 16 vCPUs (AMD EPYC).", "Our DFT code, r²SCAN single point with band energies (22 atoms, 96 k-points, bands at 4 k-points): 9 s on 16 vCPUs (AMD EPYC).", "Our DFT code, r²SCAN DFPT Γ-point phonons, permittivity and Born charges with their ground state (22 atoms, 36 k-points, further k-points of its own for the field's response): 41 s on 16 vCPUs (AMD EPYC).", "pydefect, finite-size charge corrections, 18 runs: 2 to 3 s each on 4 vCPUs, summing to 39 s.", "Our DFT code, r²SCAN+rVV10 single point, 4 runs (1 k-point): from 22 s (88 atoms) to 96 s (89 atoms, charged cell) on 4 vCPUs (Intel Xeon), summing to 4.4 min.", "Our DFT code, r²SCAN+rVV10 single point with band energies (22 atoms, 96 k-points, bands at 4 k-points): 77 s on 4 vCPUs (Intel Xeon).", "Its runs, timed or not, include those on the perfect crystal, and any on an element, but not those behind its hull of competing phases."]}}